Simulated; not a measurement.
{"molecule": "IrCl3", "what": "How iridium trichloride ionises, takes up an electron and breaks into ions, in the gas", "formula": "Cl3Ir", "about": "Each species is calculated as one molecule in vacuum, in its lowest form found. Molecules are chosen to fill series, and some have never been made.", "series": ["The ions of MCl3, in the gas", "The ions of IrCl2X, in the gas", "The ions of IrX3, in the gas", "The ions of IrH₃₋ₙClₙ, in the gas", "The ions of IrMe₃₋ₙClₙ, in the gas", "The ions of IrF₃₋ₙClₙ, in the gas", "The ions of IrClₙ, in the gas", "The ions of IrCl₃₋ₙBrₙ, in the gas", "The ions of IrCl₃₋ₙ(NH2)ₙ, in the gas", "The ions of IrCl₃₋ₙ(OH)ₙ, in the gas", "Ions by the loss of Cl from MCl3, in the gas", "Ions by the loss of Cl from IrCl2X, in the gas", "Ions by the loss of X from IrCl2X, in the gas", "Ions by the loss of X from IrX3, in the gas", "Ions by the loss of Cl from IrH₃₋ₙClₙ, in the gas", "Ions by the loss of Cl from IrF₃₋ₙClₙ, in the gas", "Ions by the loss of Cl from IrClₙ, in the gas", "Ions by the loss of Cl from IrCl₃₋ₙBrₙ, in the gas"], "method": {"program": "PySCF 2.15.1, with density fitting. Our own code converges most of its orbitals, by direct minimisation, moves the atoms, and does some of its sums in a faster order.", "structures": "Relaxed in ωB97X-D3(BJ) and def2-TZVP (def2-SVP on C and H past 12 atoms), with core potentials beyond Kr, and with diffuse s and p functions for an anion. Differences of its forces gave the harmonic vibrations. Hirshfeld's charges and spins rest on spherical, spin-restricted Hartree–Fock atoms in their ground configurations, with fractional fillings.", "search": "A neutral's shapes, conformers and spins were searched with the learned potential OrbMol-v2, and then with DFT. Each ion was relaxed in its likely spins, first in def2-SVP, from the neutral's structure, from forms that the potential proposed and, with up to 8 atoms, from stretched and bent ones. It's the lowest form that any start reached, even if its bonds changed. Other isomers weren't searched for, and may lie lower.", "energies": "Differences of single points on those structures, with all electrons and scalar relativity (X2C), in x2c-TZVPPall with diffuse s, p and d functions (on H, x2c-TZVPall with a diffuse s). Each electronic state is the lowest found in ωB97X-D3(BJ), and the other methods start from it. Open shells are unrestricted, and so is a singlet where that was found to lower it. The main method is ωB97M-V, whose VV10 term is added after convergence, and B2GP-PLYP is a double hybrid. Each species has the spin that is lowest in ωB97M-V, unless all three other functionals put another lower. PBE0, and r²SCAN more so, tend to spread a hole or an extra electron too widely, which makes such ions too stable. An anion counts only if it holds its electron, in ωB97M-V and at its own structure, since the energy of one that doesn't depends on the basis.", "CCSD(T)": "On BHandHLYP's determinant of the same state, in x2c-QZVPPall with diffuse s to f functions (on H, x2c-TZVPPall with diffuse s and p). The empty orbitals are cut to the natural ones with fillings over about 10⁻⁴, and MP2 adds the rest. The valence is correlated, with the outer core of groups 1 to 12 and the filled d shell of groups 13 and 14. It isn't extrapolated to a complete basis.", "shared_terms": "Every method's value includes the same spin–orbit shift, from two-component X2C with Boettger's screening, in a split-valence basis, with 30% exact and 70% non-collinear Slater exchange, whose spin part is scaled where a transition metal's spin would otherwise change. In tests that scaling itself lowered a state by up to 0.14 eV (2% of an ionisation energy), and which states had it isn't recorded. The shift can also miss much of a degenerate level's lowering, which matters most in small radicals of heavy metals. Adiabatic values and thresholds are for 0 K, with the same unscaled zero-point energies. Vertical ones have none. An affinity is positive where the anion lies below the neutral.", "neutrals_whose_search_was_refined_in_PBE0-D3(BJ)_in_dft": ["IrCl3", "IrCl2"]}, "checks_against_measurements": ["On 24 measured vertical ionisation energies of transition metals' compounds (d⁰ and d¹⁰ halides and oxides, metallocenes and two carbonyls), ωB97M-V is off by a mean of 0.22 eV (2.3%), which passes the limit of 5% that was set beforehand, as do its trends. It had no case like this one, so this counts as unchecked.", "On 23 measured adiabatic ionisation energies of transition metals' compounds (small oxides, carbonyls, Cp compounds and three monofluorides), ωB97M-V is off by a mean of 0.22 eV (2.9%), which passes the limit of 5% that was set beforehand, as do its trends. It had no case like this one, so this counts as unchecked.", "On 36 measured adiabatic electron affinities of transition metals' compounds (mostly oxides and carbonyls, with only two halides), ωB97M-V is off by a mean of 0.20 eV (9.8%), which passes the limit of 12% that was set beforehand, as do its trends. It had no case like this one, so this counts as unchecked.", "On 14 measured vertical detachment energies (two thirds of them of metal halides' closed-shell anions), ωB97M-V is off by a mean of 0.13 eV (2.7%), but that is too few to judge. It gave no value for 1 more. Its mean signed error is -2.0%, and its largest is 0.22 eV. Its differences between related molecules are 17% off, and 5 of the 5 that are clearly not zero have the right sign. The other methods' mean errors are PBE0-D3(BJ) 11.1% on 14, r²SCAN-D4 15.0% on 14, B2GP-PLYP-D3(BJ) 5.4% on 14, CCSD(T) 1.2% on 14.", "On 16 measured thresholds of dissociative ionisation (of halomethanes, three hydrides and three carbonyls), ωB97M-V is off by a mean of 0.25 eV (2.1%), which passes the limit of 3% that was set beforehand, as do its trends. It had no case like this one, so this counts as unchecked.", "Vertical affinities and the other thresholds have no check of their own."], "check_of_the_search": "120 of these molecules, of up to 25 atoms, were drawn at random and calculated again from other starts, with twice the search. Of 63 main-group ones, 59 kept their ionisation energies and adiabatic affinity within 0.05 eV (about 0.5% of an ionisation energy), and in 1 a value changed by over 0.2 eV or only one search found the ion. Of 57 with a transition metal, 54 kept their ionisation energies and adiabatic affinity within 0.05 eV (about 0.5% of an ionisation energy), and in none a value changed by over 0.2 eV or only one search found the ion.", "check_in_a_second_code": "Psi4 1.11 repeated ωB97M-V's single points for 56 small molecules drawn at random, from its own first guess and with no search for the electronic state. Of 99 adiabatic ionisation energies and affinities, 88 agree within 0.02 eV (about 0.2% of an ionisation energy, or 1% of an affinity), and 9 differ by over 0.1 eV. In 8 of those Psi4's total energies are the higher, as they would be if it stopped in a higher state. The median difference is 0.3 meV. ", "doubts": ["Some of these results are doubtful; see the notes after them."], "ionisation": {"vertical_ionisation_energy": {"eV": {"ωB97M-V": 9.9, "PBE0-D3(BJ)": 9.67, "r²SCAN-D4": 9.42, "B2GP-PLYP-D3(BJ)": 9.62, "CCSD(T)": 9.77}, "agreement": "They agree on its sign, and span 0.48 eV (5% of ωB97M-V's).", "of_which_eV": {"spin–orbit": 0.12}}, "adiabatic_ionisation_energy": {"eV": {"ωB97M-V": 9.59, "PBE0-D3(BJ)": 9.38, "r²SCAN-D4": 9.19, "B2GP-PLYP-D3(BJ)": 9.26, "CCSD(T)": 9.43}, "agreement": "They agree on its sign, and span 0.40 eV (4% of ωB97M-V's).", "of_which_eV": {"zero-point": 0.0, "spin–orbit": -0.03}}, "the_ion's_relaxation_from_the_neutral's_structure_in_ωB97M-V_eV": -0.17, "the_orbital_that_is_emptied_in_ωB97M-V": {"percent_on": {"Ir 5d": 68, "Cl 3p": 32}, "rms_radius_Å": 1.6, "without_that_electron_it_is_a": "quartet"}}, "attachment": {"vertical_electron_affinity": {"eV": {"ωB97M-V": 3.29, "PBE0-D3(BJ)": 3.09, "r²SCAN-D4": 2.91, "B2GP-PLYP-D3(BJ)": 3.15, "CCSD(T)": 3.21}, "agreement": "They agree on its sign, and span 0.38 eV (12% of ωB97M-V's).", "of_which_eV": {"spin–orbit": 0.11}}, "adiabatic_electron_affinity": {"eV": {"ωB97M-V": 3.55, "PBE0-D3(BJ)": 3.27, "r²SCAN-D4": 3.1, "B2GP-PLYP-D3(BJ)": 3.36, "CCSD(T)": 3.46}, "agreement": "They agree on its sign, and span 0.45 eV (13% of ωB97M-V's).", "of_which_eV": {"zero-point": 0.01, "spin–orbit": 0.04}}, "anion's_vertical_detachment_energy": {"eV": {"ωB97M-V": 3.72, "PBE0-D3(BJ)": 3.48, "r²SCAN-D4": 3.28, "B2GP-PLYP-D3(BJ)": 3.61, "CCSD(T)": 3.61}, "agreement": "They agree on its sign, and span 0.44 eV (12% of ωB97M-V's).", "of_which_eV": {"spin–orbit": -0.09}}, "the_ion's_relaxation_from_the_neutral's_structure_in_ωB97M-V_eV": -0.33, "the_extra_electron's_orbital_in_the_relaxed_anion_in_ωB97M-V": {"percent_on": {"Ir 5d": 68, "Cl 3p": 30}, "rms_radius_Å": 1.7, "without_that_electron_it_is_a": "triplet"}}, "breaking": {"a_threshold_is": "The least energy that an electron has to bring, for two parts at rest in their lowest forms. An ion can appear later than that, since no barrier or rate of breaking is calculated, and attachment happens only at the molecule's resonances, which aren't calculated either. A negative threshold means that the step gives out energy. To break a bond into neutrals or an ion pair, an electron usually has to excite the molecule first, which can take several eV more than the energy given. Only the breaks that are listed were calculated, and another, such as one within a ligand or the loss of H2 or HX, may need less.", "breaks": [{"parts": [{"species": "IrCl2", "name": "iridium dichloride", "spins": {"IrCl2": "quartet", "IrCl2⁺": "quintet", "IrCl2⁻": "triplet"}, "in_ωB97M-V_eV": {"adiabatic ionisation energy": 10.08, "adiabatic electron affinity": 3.04}}, {"species": "Cl", "name": "chlorine atom", "spins": {"Cl": "doublet", "Cl⁺": "triplet", "Cl⁻": "singlet"}, "in_ωB97M-V_eV": {"adiabatic ionisation energy": 12.99, "adiabatic electron affinity": 3.59}}], "thresholds": [{"bond dissociation energy at 0 K": "IrCl3 → IrCl2 + Cl", "eV": {"ωB97M-V": 2.34, "PBE0-D3(BJ)": 2.57, "r²SCAN-D4": 2.73, "B2GP-PLYP-D3(BJ)": 2.49, "CCSD(T)": 2.39}, "agreement": "They agree on its sign, and span 0.39 eV (17% of ωB97M-V's).", "of_which_eV": {"zero-point": -0.04, "spin–orbit": -0.09}}, {"dissociative ionisation": "e⁻ + IrCl3 → IrCl2⁺ + Cl + 2 e⁻", "eV": {"ωB97M-V": 12.41, "PBE0-D3(BJ)": 12.34, "r²SCAN-D4": 12.45, "B2GP-PLYP-D3(BJ)": 12.38, "CCSD(T)": 12.37}, "agreement": "They agree on its sign, and span 0.11 eV (1% of ωB97M-V's).", "of_which_eV": {"zero-point": -0.04, "spin–orbit": -0.1}, "dissociation_energy_of_IrCl3⁺_into_these_in_ωB97M-V_eV": 2.83}, {"dissociative ionisation": "e⁻ + IrCl3 → IrCl2 + Cl⁺ + 2 e⁻", "eV": {"ωB97M-V": 15.32, "PBE0-D3(BJ)": 15.54, "r²SCAN-D4": 15.76, "B2GP-PLYP-D3(BJ)": 15.38, "CCSD(T)": 15.29}, "agreement": "They agree on its sign, and span 0.47 eV (3% of ωB97M-V's).", "of_which_eV": {"zero-point": -0.04, "spin–orbit": -0.06}, "dissociation_energy_of_IrCl3⁺_into_these_in_ωB97M-V_eV": 5.74}, {"dissociative attachment": "e⁻ + IrCl3 → IrCl2⁻ + Cl", "eV": {"ωB97M-V": -0.7, "PBE0-D3(BJ)": -0.37, "r²SCAN-D4": -0.15, "B2GP-PLYP-D3(BJ)": -0.57, "CCSD(T)": -0.67}, "agreement": "They agree on its sign, and span 0.55 eV (79% of ωB97M-V's).", "of_which_eV": {"zero-point": -0.04, "spin–orbit": -0.09}, "dissociation_energy_of_IrCl3⁻_into_these_in_ωB97M-V_eV": 2.85}, {"dissociative attachment": "e⁻ + IrCl3 → IrCl2 + Cl⁻", "eV": {"ωB97M-V": -1.25, "PBE0-D3(BJ)": -0.95, "r²SCAN-D4": -0.84, "B2GP-PLYP-D3(BJ)": -1.02, "CCSD(T)": -1.13}, "agreement": "They agree on its sign, and span 0.41 eV (33% of ωB97M-V's).", "of_which_eV": {"zero-point": -0.04, "spin–orbit": -0.05}, "dissociation_energy_of_IrCl3⁻_into_these_in_ωB97M-V_eV": 2.31}, {"ion pair": "e⁻ + IrCl3 → IrCl2⁺ + Cl⁻ + e⁻", "eV": {"ωB97M-V": 8.83, "PBE0-D3(BJ)": 8.82, "r²SCAN-D4": 8.87, "B2GP-PLYP-D3(BJ)": 8.87, "CCSD(T)": 8.85}, "agreement": "They agree on its sign, and span 0.05 eV (1% of ωB97M-V's).", "of_which_eV": {"zero-point": -0.04, "spin–orbit": -0.06}}]}], "notes": ["In ωB97M-V the lowest dissociative ionisation here is e⁻ + IrCl3 → IrCl2⁺ + Cl + 2 e⁻, at 12.41 eV. It's the lowest in the other methods too.", "In ωB97M-V the lowest dissociative attachment here is e⁻ + IrCl3 → IrCl2 + Cl⁻, at -1.25 eV. It's the lowest in the other methods too."]}, "structures": [{"species": "IrCl3", "spin": "triplet", "⟨S²⟩_in_ωB97M-V": 2.02, "spins_relaxed": ["singlet", "triplet"], "electronic_energies_of_other_low_spins_over_this_one_eV": {"singlet": {"ωB97M-V": 0.22, "PBE0-D3(BJ)": 0.27, "r²SCAN-D4": 0.33, "B2GP-PLYP-D3(BJ)": 0.2}}, "in_ωB97X-D3(BJ)": {"parts": [{"part": "Ir", "count": 1, "Hirshfeld_charge_e": 0.28, "Hirshfeld_spin": 1.36}, {"part": "Cl", "count": 1, "distances_Å": {"Ir–Cl": 2.178}, "Hirshfeld_charge_e": -0.08, "Hirshfeld_spin": 0.13}, {"part": "Cl", "count": 2, "distances_Å": {"Ir–Cl": 2.183}, "Hirshfeld_charge_e": -0.1, "Hirshfeld_spin": 0.26}], "angles_degrees": {"Cl–Ir–Cl": [103, 154]}, "zero_point_energy_eV": 0.098, "harmonic_wavenumbers_cm⁻¹": "97 102 115 412 423 431", "atoms_Å": "Ir 0.000 0.000 0.000; Cl -0.478 1.169 -1.775; Cl -1.830 0.133 1.181; Cl 2.045 -0.659 -0.384"}}, {"species": "IrCl3⁺", "spin": "doublet", "⟨S²⟩_in_ωB97M-V": 0.76, "spins_relaxed": ["doublet", "quartet", "sextet"], "electronic_energies_of_other_low_spins_over_this_one_eV": {"quartet": {"ωB97M-V": 0.06, "PBE0-D3(BJ)": 0.02, "r²SCAN-D4": 0.0, "B2GP-PLYP-D3(BJ)": 0.11}}, "starts_relaxed": {"by the learned potential": 40, "by DFT": 15}, "in_ωB97X-D3(BJ)": {"parts": [{"part": "Ir", "count": 1, "Hirshfeld_charge_e": 0.46, "Hirshfeld_spin": 0.7}, {"part": "Cl", "count": 1, "distances_Å": {"Ir–Cl": 2.119}, "Hirshfeld_charge_e": 0.15, "Hirshfeld_spin": -0.02}, {"part": "Cl", "count": 2, "distances_Å": {"Ir–Cl": 2.096}, "Hirshfeld_charge_e": 0.2, "Hirshfeld_spin": 0.16}], "angles_degrees": {"Cl–Ir–Cl": [116, 128]}, "zero_point_energy_eV": 0.102, "harmonic_wavenumbers_cm⁻¹": "51 55 121 448 482 494", "atoms_Å": "Ir 0.000 0.000 0.000; Cl -0.464 1.126 -1.734; Cl -1.512 -0.131 1.445; Cl 1.915 -0.849 0.057"}}, {"species": "IrCl3⁻", "spin": "doublet", "⟨S²⟩_in_ωB97M-V": 0.76, "spins_relaxed": ["doublet", "quartet"], "electronic_energies_of_other_low_spins_over_this_one_eV": {"quartet": {"ωB97M-V": 0.12, "PBE0-D3(BJ)": 0.1, "r²SCAN-D4": 0.1, "B2GP-PLYP-D3(BJ)": 0.18}}, "starts_relaxed": {"by the learned potential": 36, "by DFT": 14}, "in_ωB97X-D3(BJ)": {"parts": [{"part": "Ir", "count": 1, "Hirshfeld_charge_e": 0.01, "Hirshfeld_spin": 0.84}, {"part": "Cl", "count": 1, "distances_Å": {"Ir–Cl": 2.247}, "Hirshfeld_charge_e": -0.31, "Hirshfeld_spin": -0.01}, {"part": "Cl", "count": 2, "distances_Å": {"Ir–Cl": 2.275}, "Hirshfeld_charge_e": -0.35, "Hirshfeld_spin": 0.08}], "angles_degrees": {"Cl–Ir–Cl": [95, 169]}, "zero_point_energy_eV": 0.085, "harmonic_wavenumbers_cm⁻¹": "66 100 129 343 345 390", "atoms_Å": "Ir 0.000 0.000 0.000; Cl -0.458 1.276 -1.792; Cl -2.016 0.312 1.007; Cl 2.104 -0.554 -0.663"}}], "notes_on_the_results": {"doubts": ["The quartet of IrCl3⁺ lies too close to its doublet to be sure of its spin.", "The quartet of IrCl3⁻ lies too close to its doublet to be sure of its spin."]}, "run_times": ["ωB97X-D3(BJ) relaxations of a neutral species, with its vibrations, and its single points in four functionals and with spin–orbit coupling, and its ions at that structure, its Hartree–Fock orbitals and its dipole in small fields, in PySCF, 3 runs (1 to 4 atoms): 20 to 1,928 s each on 4 vCPUs (AMD EPYC).", "CCSD(T) in a quadruple-zeta basis, in PySCF, 6 runs (4 atoms): 535 to 1,752 s each on 16 vCPUs (AMD EPYC).", "search over the ions' shapes, conformers and spins, with the learned potential OrbMol-v2, 2 runs (3 to 4 atoms): 23 s each on 4 vCPUs (AMD EPYC).", "ωB97X-D3(BJ) relaxations of a cation, with its vibrations, and its single points in four functionals and with spin–orbit coupling, in PySCF, 3 runs (1 to 4 atoms): 14 to 1,281 s each on 4 vCPUs (AMD EPYC).", "ωB97X-D3(BJ) relaxations of an anion, with its vibrations, and its single points in four functionals and with spin–orbit coupling, in PySCF, 3 runs (1 to 4 atoms): 13 to 1,431 s each on 4 vCPUs (AMD EPYC).", "CCSD(T) in a quadruple-zeta basis, in PySCF, 6 runs (3 atoms): 242 to 863 s each on 8 vCPUs (AMD EPYC, Intel Xeon).", "CCSD(T) in a quadruple-zeta basis, in PySCF, 3 runs (1 atoms): 6 to 10 s each on 4 vCPUs (AMD EPYC)."]}